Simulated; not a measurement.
{"formula": "BaSnS3", "space_group": "Pnma", "property": "surface energy and band edges", "of": {"face": "(0 0 1)", "termination": "half a plane of S, with Sn at 0.87 Å, S at 1.51 Å, Ba at 2.57 Å, S at 3.09 Å, S at 4.26 Å, Ba at 4.78 Å, S at 5.84 Å, Sn at 6.48 Å and 2 S at 7.32 Å beneath it as cut"}, "method": {"name": "r²SCAN+rVV10 on a slab, with HSE06 for the band edges that are marked so", "program": "dft", "known_error": "In our tests on ten faces, ionisation energies were on average 0.4 eV off in HSE06 and 0.8 in r²SCAN, and up to 1.1 and 1.7 too low (MgO), and seven faces' affinities 0.3 and 0.4 eV off on average, and up to 0.9 and 1.2; the surface energy is untested."}, "notes": ["The cut leaves half of one plane on each side, and a face that ends in a whole plane can have very different values.", "The cut breaks 11.9 Ba–S (3.26 Å) and 6.0 Sn–S (2.60 Å) bonds per nm², for the two new faces together.", "The slab is bare and stoichiometric. A learned potential (PET-OMat) chose its cut and starting positions, from which r²SCAN+rVV10 relaxed it, with its middle held. A reconstruction may have been missed.", "The values leave out spin–orbit coupling.", "The remaining notes are on the crystal's structure and ground state.", "The gap in r²SCAN+rVV10 is typically 20 to 30% too narrow, by our tests."], "structure": {"cell": {"a": 8.533, "b": 3.933, "c": 14.56}, "sites": [["Ba", "4c", 0.0775, 0.25, 0.174], ["Sn", "4c", 0.3322, 0.25, 0.9427], ["S", "4c", 0.21, 0.25, 0.7903], ["S", "4c", 0.3387, 0.25, 0.5025], ["S", "4c", 0.4719, 0.25, 0.1011]], "relaxed_in": "r²SCAN+rVV10", "starting_structure": "a calculated one from the Materials Project", "slab": {"atoms": 40, "thickness_A": 29.1, "surface_cell": {"a": 3.93, "b": 8.53, "gamma": 90.0}}}, "values": {"surface_energy_J_per_m2": 0.69, "ionisation_energy_eV": 6.29, "electron_affinity_eV": 5.13, "ionisation_energy_hse06_eV": 6.6, "electron_affinity_hse06_eV": 4.91, "gap_at_face_eV": 1.15, "tensile_surface_stress_averaged_over_directions_N_per_m": 1.7, "outer_atoms_move_out_from_slab_middle_A": {"S": -0.04}}, "ground_state": {"method": "r²SCAN+rVV10", "program": "dft", "energy_above_hull_meV_per_atom": 0, "magnetic_order": "none"}, "run_times": {"this_property": ["The learned potential PET-OMat, first guess at the structure, which DFT may not use (20 atoms): 8 s on 4 vCPUs (Intel Xeon).", "The learned potential PET-OMat, screening and relaxations of candidate slabs, 3 runs (at most 128 atoms): from 33 s (1 face) to 6.7 min (15 faces) on 16 vCPUs, summing to 8.7 min.", "r²SCAN+rVV10 relaxation in a fixed cell (60 atoms, 4 k-points, cell with vacuum, 7 steps): 5 s on one H100 GPU.", "r²SCAN+rVV10 relaxation in a fixed cell, 9 runs (cell with vacuum): from 16 s (20 atoms, 10 k-points, 5 steps) to 3.5 min (100 atoms, 4 k-points, 11 steps) on 16 vCPUs (AMD EPYC), summing to 13 min.", "r²SCAN+rVV10 single point, 14 runs: from 9 s (20 atoms, 18 k-points, cell with vacuum) to 2.0 min (120 atoms, 6 k-points, cell with vacuum) on 16 vCPUs (AMD EPYC), summing to 9.6 min.", "r²SCAN+rVV10 single point, 5 runs: from 18 s (20 atoms, 36 k-points) to 1.7 min (60 atoms, 6 k-points, cell with vacuum) on 4 vCPUs, summing to 3.5 min.", "r²SCAN+rVV10 single point with band energies, 5 runs (cell with vacuum): from 45 s (40 atoms, 18 k-points, bands at 26 k-points) to 3.7 min (120 atoms, 6 k-points, bands at 14 k-points) on 16 vCPUs (AMD EPYC), summing to 13 min.", "r²SCAN+rVV10 single point with band energies, 2 runs (20 atoms, bands at 1 k-point): 17 s (24 k-points) and 19 s (32 k-points) on 4 vCPUs (AMD EPYC).", "HSE06 single point with band energies (20 atoms, 32 k-points, bands at 4 k-points): 47 s on 32 vCPUs (Intel Xeon).", "HSE06 single point, 4 runs (2 k-points, cell with vacuum): from 26 min (60 atoms) to 35 min (80 atoms) on 32 vCPUs, summing to 2.1 h.", "HSE06 single point (20 atoms, 8 k-points, cell with vacuum): 3.1 min on 16 vCPUs (AMD EPYC).", "Together these used 79 vCPU-hours and 5 s of an H100.", "These runs were for 5 cuts of its faces together."]}}